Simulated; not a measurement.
{"formula": "K5AuSb2", "space_group": "R-3m", "property": "spin–orbit splittings at the band edges", "method": {"name": "r²SCAN with spin–orbit coupling", "program": "dft", "known_error": "In our tests on 11 semiconductors with no atom heavier than tellurium, r²SCAN's split-off energies were typically 5% under the measured ones (in Carrier and Wei, arXiv:cond-mat/0403409), while its gaps are usually too narrow, and its spin splittings have had only one test against measurement (Sakano et al., arXiv:1205.3005)."}, "notes": ["The bands, and so the gap, were made self-consistent with spin–orbit coupling, with no atom moved.", "The crystal has an inversion, which with time reversal keeps every level twofold, so no band's spins are split.", "Coordinates of k are in the reciprocal axes of the conventional cell.", "The remaining notes are on the crystal's structure and ground state.", "The gap in r²SCAN+rVV10 is typically 20 to 30% too narrow, by our tests.", "With spin–orbit coupling a gap in r²SCAN+rVV10 is usually too narrow, so it needn't be nearer the real one than the gap without."], "values": {"r²SCAN_gap_without_the_coupling_eV": 1.42, "r²SCAN_gap_with_the_coupling_eV": 1.22, "valence_top_at": "zone-boundary point k = (0, 0, 1.5)", "conduction_bottom_at": "zone-boundary point k = (0.5, 0, 0.5)", "valence_spin_splitting_meV": 0, "valence_spin_splitting_coefficient_α_eV_Å": 0, "conduction_spin_splitting_meV": 0, "conduction_spin_splitting_coefficient_α_eV_Å": 0}, "structure": {"cell": {"a": 5.89, "c": 28.599}, "sites": [["K", "3a", 0, 0, 0], ["K", "6c", 0, 0, 0.1334], ["K", "6c", 0, 0, 0.2833], ["Au", "3b", 0, 0, 0.5], ["Sb", "6c", 0, 0, 0.4077]], "relaxed_in": "r²SCAN+rVV10", "starting_structure": "a calculated one, made by putting other elements into a structure from the Materials Project or the Crystallography Open Database and relaxing it with the learned potential PET-OMat"}, "ground_state": {"method": "r²SCAN+rVV10", "program": "dft", "energy_above_hull_meV_per_atom": 0, "magnetic_order": "none"}, "notes_on_the_results": {"notes": ["Without the coupling, neither edge is a threefold level that lies clear of the other bands, so no split-off energy is given.", "The remaining notes are on the crystal's structure and ground state.", "An estimate puts this formula's other structure higher. It rests on a stored DFT result in the DFT code's r²SCAN, shifted by a fit to the scale of the DFT code's r²SCAN+rVV10. Only the shift depends on a structure that a learned potential relaxed."]}, "run_times": {"this_property": ["r²SCAN single point, 2 runs (8 atoms): 4 s (32 k-points) and 7 s (196 k-points) on 4 vCPUs (AMD EPYC).", "r²SCAN single point with band energies, 2 runs (8 atoms, 32 k-points): 5 s (bands at 20 k-points) and 7 s (bands at 39 k-points) on 4 vCPUs (AMD EPYC).", "r²SCAN+SOC single point with band energies (8 atoms, 32 k-points, with a search for the band edges over many further k-points): 8 s on 16 vCPUs (Intel Xeon).", "Together these used 3.7 vCPU-minutes."]}}